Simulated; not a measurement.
{"formula": "InVO4", "space_group": "Cmcm", "property": "point defect", "of": {"defect": "Tm on In's site"}, "method": {"name": "HSE06 supercell at one k-point, with the atoms held where r²SCAN left them after a search in PBEsol, and corrected for its size, with the 4f electrons of Tm held in the core, as many as Tm³⁺ has", "program": "VASP 6.6.1, with our DFT code for the band gap and the permittivities, and pydefect 0.10.1 for the correction", "known_error": "This sort of defect wasn't checked systematically, but donors' levels deeper than 0.1 eV were 0.3 eV from measured ones on average, and anion vacancies' 0.5 eV; any level at which the 4f shell of Tm gains or loses an electron is missing, and so is any charge that needs one."}, "notes": ["Charges from +2 to −2 were calculated, in a supercell of 72 atoms whose images lie 9.6 Å apart. There, at one mean-value k-point, away from Γ, VASP relaxed 15 defect structures with PBEsol, and then, with r²SCAN, the best at each charge that the defect held. A relaxation stops, often at its first step in the second functional, once it is predicted to gain under 4 meV more in the first or 8 meV in the second, and that gain is counted. One that runs out of steps may have up to 50 meV left. The size correction (after Kumagai and Oba) uses a static permittivity of 7.9 to 10.8 by axis.", "An electron that might trap itself beside it wasn't sought.", "The remaining notes are on the crystal's structure and ground state.", "In our tests on thirteen oxides of pentavalent V, the gap in r²SCAN was from 13% narrower than the measured one to 30% wider, and more often wider."], "caution": "Some of these results are doubtful; see the notes after them.", "structure": {"cell": {"a": 5.745, "b": 8.523, "c": 6.645}, "sites": [["In", "4a", 0, 0, 0], ["V", "4c", 0, 0.3599, 0.25], ["O", "8f", 0, 0.248, 0.0458], ["O", "8g", 0.2431, 0.9752, 0.25]], "relaxed_in": "r²SCAN", "starting_structure": "a measured one from the Crystallography Open Database"}, "values": {"stable_charges": null, "transition_levels": null}, "ground_state": {"method": "r²SCAN", "program": "our DFT code", "energy_above_hull_meV_per_atom": 0, "magnetic_order": "none"}, "notes_on_the_results": {"notes": ["VASP then ran HSE06 on three of the defect's structures and on the perfect cell, with the atoms held. Those are the states that were stable in r²SCAN or might become so, and the hybrid hasn't tested any other charge. The valence-band top is the perfect cell's highest level, moved by r²SCAN's step from its k-point to the true top, and the gap of 4.7 eV is HSE06's by our DFT code.", "Its levels in HSE06 aren't settled, since the study in r²SCAN, with self-interaction taken out, traps a hole on it, and the hybrid binds it less than that study does, and by under 0.6 eV if at all, on a structure from that study.", "Counting from the valence-band top, the study from r²SCAN's energies, in the same gap, has (+1/0) at 0.34 eV. That study's energy at a charge of +1 isn't plain r²SCAN's, whose self-interaction tends to spread a carrier. The trapped hole's energy is taken from its orbital, as calculated in the same structure without that carrier. Not all of that study's levels are settled.", "These further numbers aren't settled. By HSE06's own states, at +2, +1 and 0, (+1/0) lies 0.07 eV above the valence-band top."]}, "run_times": {"this_property": ["Our DFT code, r²SCAN single point (12 atoms, 60 k-points): 9 s on 4 vCPUs (Intel Xeon Platinum 8375C).", "Our DFT code, HSE06 single point with band energies (12 atoms, 45 k-points, bands at 1 k-point): 47 s on 16 vCPUs (Intel Xeon).", "Our DFT code, r²SCAN single point with band energies (12 atoms, 180 k-points, bands at 4 k-points): 18 s on 4 vCPUs (Intel Xeon).", "Our DFT code, r²SCAN DFPT Γ-point phonons, permittivity and Born charges with their ground state (12 atoms, 60 k-points, further k-points of its own for the field's response): 28 s on 16 vCPUs (AMD EPYC).", "pydefect, finite-size charge corrections, 22 runs: 2 to 5 s each on 4 vCPUs (AMD EPYC), summing to 57 s.", "Its runs, timed or not, include those on the perfect crystal, and the semilocal search for the defect's structures."]}}